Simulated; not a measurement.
{"formula": "KTl(BH4)2", "space_group": "R-3m", "property": "refractive index and optical absorption", "method": {"name": "r²SCAN with spin–orbit coupling, by independent particles, with the shift that would give HSE06's gap without the coupling, and without excitons, local fields or phonons", "program": "dft", "known_error": "In our tests it missed 15 measured gaps of compounds of Tl, Pb or Bi by 0.4 eV on average, mostly too low, and eight refractive indices were 4% too high."}, "notes": ["Each transition is smeared by 0.1 eV, which limits how well an onset is placed.", "The remaining notes are on the crystal's structure and ground state.", "The gap in r²SCAN is typically 20 to 30% too narrow, by our tests.", "With spin–orbit coupling a gap in r²SCAN is usually too narrow, so it needn't be nearer the real one than the gap without."], "structure": {"cell": {"a": 4.803, "c": 22.448}, "sites": [["K", "3a", 0, 0, 0], ["Tl", "3b", 0, 0, 0.5], ["B", "6c", 0, 0, 0.2541], ["H", "6c", 0, 0, 0.3087], ["H", "18h", 0.1386, 0.8614, 0.7645]], "relaxed_in": "r²SCAN", "starting_structure": "a calculated one, made by putting other elements into a structure from the Materials Project or the Crystallography Open Database and relaxing it with the learned potential PET-OMat"}, "values": {"refractive_index_at_long_wavelengths": 1.72, "electronic_permittivity": 2.96, "refractive_index_at_589_nm": 1.76, "refractive_index_at_589_nm_by_polarisation": {"across c": 1.76, "along c": 1.75}, "birefringence_at_long_wavelengths": 0.004, "birefringence_at_589_nm": 0.003, "abbe_number": 29, "onset_of_direct_absorption_at_1_per_μm_eV": 5.24, "onset_above_band_gap_eV": 0.15, "onset_of_direct_absorption_at_10_per_μm_eV": 5.53, "direct_absorption_at_589_nm_per_μm": 0, "efficiency_of_an_ideal_solar_cell_0.5_μm_thick_by_direct_absorption_percent": 0.0}, "ground_state": {"method": "r²SCAN", "program": "dft", "energy_above_hull_meV_per_atom": 3, "magnetic_order": "none"}, "notes_on_the_results": {"notes": ["Every transition is moved up by 0.61 eV, which without the coupling would make the least direct gap 5.69 eV, as in HSE06. The coupling narrows r²SCAN's least direct gap by 0.48 eV, to 4.60 eV, which the shift makes 5.21 eV. It narrows r²SCAN's band gap by 0.29 eV, and the same change turns the 5.37 eV in HSE06 into 5.08 eV.", "The polarisations' onsets lie close together: their spread, from where one reaches 1 per μm to where all do, is 0.05 eV.", "Up to 12 eV, the mean ε₂, smoothed by 0.1 eV, has 5 peaks, of which the lowest in energy and the most prominent are 3.1 at 5.7 eV, 4.4 at 6.6 eV, 5.4 at 7.5 eV and 4.3 at 8.1 eV.", "Without the coupling, by the same functional and shift, absorption would reach 1 per μm at 5.79 eV, which is 0.42 eV above its band gap of 5.37 eV; the spread between polarisations would be 0.20 eV; the index at 589 nm would be 1.74; the Abbe number would be 31.2; a film's efficiency would be 0.0%."]}, "run_times": {"this_property": ["r²SCAN single point, 2 runs (12 atoms): 4 s (64 k-points) and 7 s (256 k-points) on 4 vCPUs (Intel Xeon).", "HSE06 single point with band energies (12 atoms, 32 k-points, bands at 2 k-points): 7 s on 16 vCPUs (Intel Xeon).", "r²SCAN+SOC single point with band energies (12 atoms, 64 k-points, with a search for the band edges over many further k-points): 7 s on 16 vCPUs (Intel Xeon).", "r²SCAN+SOC single point with independent-particle optics (12 atoms, 108 k-points, 13,500-point k-mesh for the optics, 104 bands): 5.9 min on 16 vCPUs (Intel Xeon).", "r²SCAN single point with independent-particle optics (12 atoms, 108 k-points, 13,500-point k-mesh for the optics, 52 bands): 45 s on 16 vCPUs (Intel Xeon).", "r²SCAN single point with independent-particle optics (12 atoms, 108 k-points, 52 bands, k·p interpolation between the k-points): 19 s on 4 vCPUs (Intel Xeon).", "Together these used 1.9 vCPU-hours."]}}